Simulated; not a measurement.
{"formula": "C5H4BrNO", "space_group": "Pna2_1", "property": "Bader charges", "method": {"name": "r²SCAN+rVV10, with Bader's analysis of the density", "program": "our DFT code", "known_error": "In our tests on over 100 crystals, our DFT code's and VASP's mean charges of an element differed by 0.01 e in the median, and by about 0.3 e at most, in perchlorates, where our DFT code's match a calculation with all the electrons."}, "notes": ["Sites are numbered by element in the order of the structure's list, and are given only where an element's atoms differ by 0.05 e or more.", "A Bader charge is not an oxidation state: in a salt it's usually smaller, and in an alloy it also counts how the atoms share the space.", "Our own script averages the atoms' charges, and gives any maximum of the density on a bond between two like atoms of a non-metal or metalloid to those atoms.", "The remaining notes are on the crystal's structure and ground state.", "In a crystal of molecules, the gap in r²SCAN+rVV10 was typically 35 to 45% narrower than by G₀W₀ in our tests."], "values": {"mean_charges_e": {"C": 0.35, "H": 0.23, "O": -1.23, "N": -1.35, "Br": -0.07}, "charges_of_unlike_sites_e": {"C1": 0.5, "C2": 0.59, "C3": -0.01, "C4": 0.69, "C5": -0.02, "H1": 0.07, "H2": 0.63, "H3": 0.09, "H4": 0.11}, "mean_basin_volumes_Å3": {"C": 9.8, "H": 5.2, "O": 17.8, "N": 14.3, "Br": 33.8}}, "structure": {"cell": {"a": 11.43, "b": 12.667, "c": 3.832}, "sites": [["C", "4a", 0.0586, 0.1108, 0], ["C", "4a", 0.1104, 0.2669, 0.259], ["C", "4a", 0.1745, 0.0858, 0.9348], ["C", "4a", 0.2305, 0.2499, 0.2077], ["C", "4a", 0.2391, 0.656, 0.5385], ["H", "4a", -0.0132, 0.0599, 0.923], ["H", "4a", 0.1093, 0.8004, 0.7591], ["H", "4a", 0.1475, 0.6392, 0.4898], ["H", "4a", 0.1975, 0.0122, 0.8078], ["O", "4a", 0.193, 0.8207, 0.8212], ["N", "4a", 0.0283, 0.2007, 0.1607], ["Br", "4a", 0.0613, 0.3943, 0.4776]], "relaxed_in": "r²SCAN+rVV10", "starting_structure": "a measured one from the Crystallography Open Database"}, "ground_state": {"method": "r²SCAN+rVV10", "program": "our DFT code", "energy_above_hull_meV_per_atom": 320, "magnetic_order": "none"}, "run_times": {"this_property": ["Our DFT code, r²SCAN+rVV10 single point with Bader charges (48 atoms, 84 k-points): 22 s on 16 vCPUs (AMD EPYC)."]}}